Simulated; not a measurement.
{"formula": "Cs2GeI2Br4", "space_group": "I4/mmm", "property": "Bader charges", "method": {"name": "r²SCAN+rVV10, with Bader's analysis of the density", "program": "our DFT code", "known_error": "In our tests on over 100 crystals, our DFT code's and VASP's mean charges of an element differed by 0.01 e in the median, and by about 0.3 e at most, in perchlorates, where our DFT code's match a calculation with all the electrons."}, "notes": ["A Bader charge is not an oxidation state: in a salt it's usually smaller, and in an alloy it also counts how the atoms share the space.", "Our own script averages the atoms' charges, and gives any maximum of the density on a bond between two like atoms of a non-metal or metalloid to those atoms.", "The values leave out spin–orbit coupling.", "The remaining notes are on the crystal's structure and ground state.", "The ground state's two gaps alone don't show whether spin–orbit coupling has inverted the bands.", "With spin–orbit coupling a gap in r²SCAN+rVV10 is usually too narrow, unless the bands are inverted, so it needn't be nearer the real one than the gap without."], "caution": "The crystal's structure or ground state is in some doubt; see the notes after the results.", "values": {"mean_charges_e": {"Cs": 0.84, "Ge": 1.3, "I": -0.4, "Br": -0.55}, "mean_basin_volumes_Å3": {"Cs": 37.5, "Ge": 12.4, "I": 45.1, "Br": 36.8}}, "structure": {"cell": {"a": 7.902, "c": 10.407}, "sites": [["Cs", "4d", 0, 0.5, 0.25], ["Ge", "2a", 0, 0, 0], ["I", "4e", 0, 0, 0.2618], ["Br", "8h", 0.2253, 0.2253, 0]], "relaxed_in": "r²SCAN+rVV10", "starting_structure": "a calculated one from the Alexandria database"}, "ground_state": {"method": "r²SCAN+rVV10", "program": "our DFT code", "energy_above_hull_meV_per_atom": 19, "magnetic_order": "none"}, "notes_on_the_results": {"notes": ["The remaining notes are on the crystal's structure and ground state.", "In r²SCAN+rVV10, a gap as narrow as this crystal's is often half the real one, or less."]}, "run_times": {"this_property": ["Our DFT code, r²SCAN+rVV10 single point with Bader charges (9 atoms, 5×5×5 k-mesh): 32 s on 4 vCPUs (Intel Xeon)."]}}